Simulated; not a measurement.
{"film": "amorphous InGaZnO₄ (cooled at 270 K/ps)", "defect": "an oxygen vacancy", "method": "Plane-wave PAW DFT in VASP 6.6.1, with the potentials In_d, Ga_d_GW, Zn, O and H, at 450 eV, in a periodic amorphous cell of about 72 metal atoms, made self-consistent at the one k-point (¼, ¼, ¼). Each run begins with a rough one in PBEsol, which in a charged cell gives a BRMIX warning, as it starts from neutral atoms. Every run is a single point at a structure that r²SCAN relaxed in our DFT code, in a cell that a learned potential had quenched. A defect's structure is a minimum from a search about one site. It needn't be the lowest there, nor its charge the stable one. The cell has one defect for about 100 O, and a uniform background cancels any charge. Its O are matched to the perfect film's by the least movement, which also names any vacant site, and a distance from the defect is from the nearest of that site and its H. r²SCAN and LAK are meta-GGAs, and HSE06 is a screened hybrid. A hyperfine coupling, as ESR or ENDOR sees it, is between the cell's one unpaired electron and a nucleus, with the atoms at rest, scalar relativity and no spin–orbit coupling. It has an isotropic (Fermi contact) part and a dipolar one, and its principal values include both. The core's polarisation is included for O, and left out for the metals. The nuclear g-factors are 5.586 for ¹H, −0.758 for ¹⁷O, 1.231 for ¹¹⁵In, 1.344 for ⁶⁹Ga and 0.350 for ⁶⁷Zn, from PySCF's table. An atom's spin is that within its own sphere, so the atoms' spins add up to less than one, and H's small sphere holds only about 37% of a neutral H atom's. The spread is the share of the atoms over which the spin lies, by the participation ratio of their spins' sizes. The pattern's standard deviation is that in field of all the ESR lines together, resolved splittings included, from the couplings of all the cell's In, Ga and H, taken as those isotopes, over all directions, at a g of 2 and in a much greater field. It isn't one line's width, and where one nucleus gives most of it, ESR may see separate lines. In, Ga and Zn count as bonded to O within 2.65, 2.35 and 2.5 Å, and to H within 2.45, 2.2 and 2.25, and H to O within 1.3.", "film's_making": "The film is modelled by 8 cubic, periodic and stoichiometric cells of 168 atoms, with no surface and no hydrogen of their own. A learned potential cooled each from a melt, at 270 K/ps from 1,900 to 700 K, at no pressure. r²SCAN relaxed the cells to zero pressure, though a cube keeps a shear stress of about 1 GPa, and aged them: it put a vacancy (neutral, and +2) or a proton at each O, or a hydride beside each metal atom, relaxed, undid that and relaxed again, and kept any form that was over 0.04 eV lower with no O–O or metal–metal bond. A wider search can still find lower ones. A sputtered or ALD film isn't made so, and its structure may differ.", "known_errors": "Such a form is almost never the stable one, and many sites have none. Of about 2,100, 99% lay over the mean of the two neighbouring charges in HSE06, and a neutral H atom by 1.7 to 3.2 eV. In eight small radicals in r²SCAN, each element's largest principal values were on average within 3% of those of PySCF with all electrons. In another, whose spin lies in a p orbital of O, r²SCAN's isotropic part there was 50% too large, and HSE06's 4%. At a Zn with spin in its d shell, the core's term that is left out can exceed the isotropic coupling. In six defects' cells in r²SCAN, four k-points moved the largest isotropic coupling by at most 3%, though in three the gap closed, so a larger cell, which wasn't tried, might not hold the electron so. LAK's and HSE06's values are at r²SCAN's structure, and would differ at their own. No second code has repeated a film.", "lab_check": "Against the largest principal values at ten nuclei, of interstitial Zn in ZnSe, H in CaF₂, muonium in MgO and the radicals ZnH, GaO and InO, HSE06's median miss was 5%, with eight within 30%, which passes our bars of 15% and three quarters. r²SCAN's was 5%, and LAK's 6%. But the only Ga and In among them, in GaO and InO, were 46 and 68% too small in HSE06, 30 and 44% in r²SCAN, and 10 and 12% in LAK. We found no measured coupling of a vacancy, or in a film.", "series": "Hyperfine couplings: oxygen vacancies in amorphous InGaZnO₄ (cooled at 270 K/ps)", "cell": {"name": "cell 8, site 125", "atoms_with_no_defect": "In24 Ga24 Zn24 O96", "side_Å": 12.96, "film's_density_g/cm³": 5.75}, "charge": "+1", "metals_about_the_vacant_site_in_the_perfect_film": "InZn3", "about_this_form": ["A wider search in r²SCAN has since found a lower form at this site and charge."], "electrons": "one more than O²⁻, OH⁻, H⁻ and H₂ need", "spin's_spread": {"r²SCAN": 0.058, "LAK": 0.056, "HSE06": 0.048}, "atom_with_the_most_spin_in_its_sphere": {"r²SCAN": "In 20", "LAK": "In 20", "HSE06": "In 20"}, "nuclei,_which_are_any_H_and_the_atoms_with_the_most_spin_or_contact_density": [{"nucleus": "¹¹⁵In of atom 20", "neighbours": "O at 2.00, 2.05 and 2.15 Å; nearest metal Zn at 3.01 Å", "from_the_defect_Å": 1.62, "in_the_perfect_film": "O at 2.06, 2.07, 2.16, 2.17, 2.50 and 2.52 Å; nearest metal Zn at 3.00 Å", "moved_from_there_Å": 0.8, "spin_in_s,_p_and_d": {"r²SCAN": "0.069 0.073 0.009", "LAK": "0.072 0.081 0.005", "HSE06": "0.083 0.076 0.010"}, "isotropic_coupling_MHz": {"r²SCAN": 2092, "LAK": 2104, "HSE06": 2283}, "principal_values_MHz": {"r²SCAN": [2008, 2010, 2257], "LAK": [2014, 2016, 2281], "HSE06": [2191, 2192, 2466]}}, {"nucleus": "¹⁷O of atom 142", "neighbours_(and_how_many_O_each_metal_has)": "Zn at 1.90 Å (3 O), Zn at 2.03 Å (4 O), In at 2.15 Å (3 O), Zn at 2.19 Å (5 O)", "from_the_defect_Å": 2.53, "in_the_perfect_film": "Zn at 1.94 Å (4 O), Zn at 2.00 Å (4 O), Zn at 2.00 Å (4 O), In at 2.16 Å (6 O)", "moved_from_there_Å": 0.34, "spin_in_s,_p_and_d": {"r²SCAN": "0.005 0.081 0.000", "LAK": "0.005 0.082 0.000", "HSE06": "0.006 0.081 0.000"}, "isotropic_coupling_MHz": {"r²SCAN": -42.4, "LAK": -45.1, "HSE06": -45.3}, "principal_values_MHz": {"r²SCAN": [-26.6, -26.9, -73.8], "LAK": [-30.4, -30.6, -74.3], "HSE06": [-29.2, -29.6, -77.2]}}, {"nucleus": "⁶⁷Zn of atom 68", "neighbours": "O at 1.90, 2.01 and 2.06 Å; nearest metal Ga at 2.78 Å", "from_the_defect_Å": 1.9, "in_the_perfect_film": "O at 1.89, 1.91, 2.10 and 2.11 Å; nearest metal Ga at 2.79 Å", "moved_from_there_Å": 0.1, "spin_in_s,_p_and_d": {"r²SCAN": "0.031 0.034 0.007", "LAK": "0.031 0.034 0.007", "HSE06": "0.032 0.034 0.006"}, "isotropic_coupling_MHz": {"r²SCAN": 140, "LAK": 132, "HSE06": 140}, "principal_values_MHz": {"r²SCAN": [132, 135, 153], "LAK": [123, 126, 146], "HSE06": [132, 134, 153]}}, {"nucleus": "¹⁷O of atom 158", "neighbours_(and_how_many_O_each_metal_has)": "Ga at 1.87 Å (4 O), Ga at 1.88 Å (4 O), Zn at 2.01 Å (3 O)", "from_the_defect_Å": 2.83, "in_the_perfect_film": "Ga at 1.86 Å (4 O), Ga at 1.90 Å (4 O), Zn at 2.10 Å (4 O)", "moved_from_there_Å": 0.35, "spin_in_s,_p_and_d": {"r²SCAN": "0.005 0.064 0.000", "LAK": "0.005 0.067 0.000", "HSE06": "0.005 0.060 0.000"}, "isotropic_coupling_MHz": {"r²SCAN": -39.7, "LAK": -43.7, "HSE06": -38.8}, "principal_values_MHz": {"r²SCAN": [-27.2, -27.2, -64.8], "LAK": [-31.3, -31.5, -68.2], "HSE06": [-26.7, -26.8, -62.9]}}, {"nucleus": "⁶⁹Ga of atom 43", "neighbours": "O at 1.82, 1.83, 1.83 and 1.90 Å; nearest metal Zn at 2.97 Å", "from_the_defect_Å": 4.44, "in_the_perfect_film": "O at 1.79, 1.83, 1.84 and 1.90 Å; nearest metal Zn at 2.92 Å", "moved_from_there_Å": 0.09, "spin_in_s,_p_and_d": {"r²SCAN": "0.004 0.007 0.001", "LAK": "0.004 0.007 0.001", "HSE06": "0.004 0.007 0.001"}, "isotropic_coupling_MHz": {"r²SCAN": 66.9, "LAK": 64.6, "HSE06": 68.2}, "principal_values_MHz": {"r²SCAN": [61.9, 62.1, 76.7], "LAK": [59.6, 59.8, 74.5], "HSE06": [63.1, 63.2, 78.4]}}, {"nucleus": "⁶⁷Zn of atom 52", "neighbours": "O at 1.88, 1.90 and 1.92 Å; nearest metal Ga at 2.80 Å", "from_the_defect_Å": 2.3, "in_the_perfect_film": "O at 1.93, 1.95, 2.00 and 2.01 Å; nearest metal Ga at 2.97 Å", "moved_from_there_Å": 0.37, "spin_in_s,_p_and_d": {"r²SCAN": "-0.002 0.001 0.008", "LAK": "-0.003 0.001 0.009", "HSE06": "-0.002 0.002 0.007"}, "isotropic_coupling_MHz": {"r²SCAN": -10.3, "LAK": -14.3, "HSE06": -7.8}, "principal_values_MHz": {"r²SCAN": [-7.5, -10.7, -12.7], "LAK": [-11.2, -14.8, -16.8], "HSE06": [-5.1, -8.4, -10.0]}}], "ESR_pattern's_standard_deviation_mT": {"whole": {"r²SCAN": 215.0, "LAK": 216.3, "HSE06": 234.6}, "without_the_nucleus_that_adds_most": {"r²SCAN": 3.3, "LAK": 3.2, "HSE06": 3.4}}, "run_times": ["r²SCAN single point with spin, and hyperfine couplings, in VASP (167 atoms): 2,542 s on 16 vCPUs (AMD EPYC).", "LAK single point with spin, and hyperfine couplings, in VASP (167 atoms): 2,813 s on 16 vCPUs (Intel Xeon).", "HSE06 single point with spin, and hyperfine couplings, in VASP (167 atoms): 3,837 s on 32 vCPUs (AMD EPYC)."]}